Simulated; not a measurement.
{"formula": "C8H8FNO2", "space_group": "P2_1/c", "property": "relaxed structure and formation energy", "method": {"name": "r²SCAN+rVV10", "program": "dft", "known_error": "On molecular and organic crystals with hydrogen in our tests, none with a Hubbard U, it put 14 formation energies 0.1 eV per atom below their measured enthalpies, and made volumes 5% too small, on average. Its competing phases and elements may have used any of our builds. Put on one zero, their energies agreed within 0.13 meV per atom in nine of ten, but about one magnetic run in fifty ended in another state."}, "notes": ["The hull is built from a list of measured and predicted phases of these elements, in the same method. Most of those were relaxed by a learned potential and then loosely by DFT, which in a few left the potential's cell as it was.", "The formation energy leaves out zero-point energy, which matters with so much hydrogen, and in our tests those of compounds rich in N–H bonds lay 0.06 to 0.19 eV per atom below their measured enthalpies.", "The cohesive energy is relative to free atoms, and not to free molecules.", "An organic compound can lie far above the hull and still keep, since its bonds change only over high barriers.", "The groups are judged by their atoms' distances, and leave out bonds to metals.", "A label such as C1 counts that element's sites, in the structure's order.", "The formation energy is relative to graphite, H₂ molecules, O₂ molecules, N₂ molecules and F₂ molecules.", "Our list of phases has no other structure of this formula, so none was compared.", "In a crystal of molecules, the gap in r²SCAN+rVV10 was typically 35 to 45% narrower than by G₀W₀ in our tests."], "values": {"formation_energy_eV_per_atom": -0.392, "energy_above_hull_meV_per_atom": 217, "cohesive_energy_eV_per_atom": 4.98, "band_gap_eV": 4.1, "gap_is_direct": false, "least_direct_gap_eV": 4.19, "density_g_per_cm3": 1.55, "volume_Å3_per_atom": 9.07, "magnetic_order": "none", "covalent_groups_of_non_metals_per_formula_unit": {"C8H8FNO2": 1}, "dimensions_of_bonding": 0, "is_polar": false, "nearest_neighbours_Å": {"H–N": 1.04, "C–H": 1.08, "C–O": 1.25, "C–F": 1.35, "C–C": 1.38}, "neighbours": {"C1, C2, C3 and C5": "1 H at 1.08 Å and 2 C at 1.38 to 1.39 Å (C–C–C 118 to 121°)", "C4": "1 F at 1.35 Å and 2 C at 1.38 and 1.39 Å", "C6": "3 C (2 at 1.39 and 1 at 1.50 Å)", "C7": "1 H at 1.09 Å, 1 N at 1.48 Å and 2 C at 1.50 and 1.54 Å", "C8": "2 O at 1.25 and 1.26 Å (127° apart) and 1 C at 1.54 Å", "H1, H2, H3, H4 and H5": "1 C at 1.08 to 1.09 Å", "H6 and H7": "1 N at 1.04 Å, facing 1 O at 1.76 to 1.79 Å (N–H···O 154 to 169°)", "H8": "1 N at 1.04 Å, facing 1 O at 1.71 Å (N–H···O 163°)", "O1 and O2": "1 C at 1.25 to 1.26 Å", "N": "3 H at 1.04 Å and 1 C at 1.48 Å", "F": "1 C at 1.35 Å"}, "lowest_mixture_of_other_formulas": [{"formula": "C", "share_of_atoms": 0.4}, {"formula": "H2O", "space_group": "R-3", "share_of_atoms": 0.3, "formation_energy_eV_per_atom": -1.067, "structure_is_from": "the Materials Project"}, {"formula": "NH4F", "space_group": "P-43m", "share_of_atoms": 0.3, "formation_energy_eV_per_atom": -0.962, "structure_is_from": "our own calculations"}], "energy_above_that_mixture_meV_per_atom": 217}, "structure": {"cell": {"a": 15.44, "b": 4.785, "c": 9.867, "beta": 95.65}, "sites": [["C", "4e", 0.0809, 0.0809, 0.2026], ["C", "4e", 0.1149, 0.6283, 0.6255], ["C", "4e", 0.1356, 0.2327, 0.2956], ["C", "4e", 0.2036, 0.6774, 0.6433], ["C", "4e", 0.2245, 0.1802, 0.3107], ["C", "4e", 0.2603, 0.5283, 0.7348], ["C", "4e", 0.3564, 0.5858, 0.742], ["C", "4e", 0.3965, 0.1071, 0.14], ["H", "4e", 0.0117, 0.1246, 0.1908], ["H", "4e", 0.0743, 0.7444, 0.0539], ["H", "4e", 0.1098, 0.106, 0.8572], ["H", "4e", 0.2661, 0.1981, 0.8835], ["H", "4e", 0.3682, 0.6984, 0.2134], ["H", "4e", 0.3825, 0.6957, 0.9459], ["H", "4e", 0.3946, 0.1558, 0.4196], ["H", "4e", 0.4677, 0.578, 0.8714], ["O", "4e", 0.3824, 0.0399, 0.0164], ["O", "4e", 0.4366, 0.1818, 0.6868], ["N", "4e", 0.4016, 0.5441, 0.8799], ["F", "4e", 0.2364, 0.6182, 0.0694]], "relaxed_in": "r²SCAN+rVV10", "before_relaxation": {"source": "a measured one from the Crystallography Open Database", "space_group": "P2_1/c", "cell": {"a": 15.738, "b": 4.854, "c": 9.944, "beta": 96.58}, "sites": [["C", "4e", 0.0846, 0.055, 0.186], ["C", "4e", 0.1175, 0.644, 0.6104], ["C", "4e", 0.1377, 0.208, 0.2765], ["C", "4e", 0.2052, 0.685, 0.6284], ["C", "4e", 0.2254, 0.164, 0.2912], ["C", "4e", 0.2606, 0.537, 0.7163], ["C", "4e", 0.3563, 0.5867, 0.7238], ["C", "4e", 0.3948, 0.1075, 0.1274], ["H", "4e", 0.019, 0.1, 0.178], ["H", "4e", 0.093, 0.72, 0.05], ["H", "4e", 0.112, 0.14, 0.827], ["H", "4e", 0.263, 0.23, 0.85], ["H", "4e", 0.366, 0.72, 0.197], ["H", "4e", 0.382, 0.68, 0.923], ["H", "4e", 0.393, 0.13, 0.395], ["H", "4e", 0.46, 0.58, 0.853], ["O", "4e", 0.3807, 0.0502, 0.0043], ["O", "4e", 0.4349, 0.1881, 0.6776], ["N", "4e", 0.4001, 0.5516, 0.8644], ["F", "4e", 0.238, 0.6149, 0.0544]]}}, "measured": ["Measured at 297 K: a = 15.738 Å, b = 4.854 Å, c = 9.944 Å and β = 96.58° (Burns and Hagaman, Acta Crystallographica C, 1993; COD 2001551). The relaxed volume is 3.9% smaller. In the measured cell, the relaxed fractional coordinates put every atom but H within 0.23 Å of its measured place, and every H within 0.37 Å. A measured place of H is often rough, above all where it was found with X-rays, which hardly see H and put it too near the atom that it is bonded to."], "notes_on_the_results": {"notes": ["DFT reaches this structure both by itself and after a learned potential has taken the relaxation's first steps. No distortion of lower symmetry was looked for, except any that an order of spins or orbitals brings, so the crystal may be unstable against one.", "The strongest bonds, judged by their lengths, form separate C₈H₈O₂NF groups, and the shortest contact between those is H–O at 1.71 Å. Between atoms other than H it is O–N at 2.72 Å.", "The NH₄F in the mixture lies 11 meV per atom below a measured form, which is in space group P6_3mc (COD 2107259).", "No moments survive from a start with parallel spins.", "The band gap is indirect, from the zone-boundary point k = (0, 0.5, 0) to the zone-boundary point k = (0.5, 0, 0). The least direct gap lies at the zone-boundary point k = (0.5, 0, 0). Here k is in the reciprocal axes of the conventional cell."]}, "run_times": {"relaxation_and_ground_state": ["The learned potential PET-MAD, first guess at the structure, which DFT may not use (80 atoms): 55 s on 4 vCPUs (AMD EPYC).", "r²SCAN+rVV10 single point, 2 runs (80 atoms, 16 k-points, spin-polarised): 11 to 18 s each on 16 vCPUs.", "r²SCAN+rVV10 relaxation, 4 runs (80 atoms): from 33 s (8 k-points, 6 steps) to 2.4 min (16 k-points, 15 steps) on 16 vCPUs, summing to 4.5 min.", "r²SCAN+rVV10 single point with band energies, 2 runs (80 atoms, 16 k-points): 16 s (bands at 10 k-points) and 30 s (bands at 42 k-points) on 16 vCPUs (Intel Xeon).", "Together these used 96 vCPU-minutes."]}}